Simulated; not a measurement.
{"series": "Knocking Zn, kicked with one shared ligand, off a rearranged form of amorphous InGaZnO₄ with OH, along the normal, after a modification (added HF)", "what_changes": "the coverage, and with it the site", "about": "These values are gathered from the members' own records, and the series may have further members that aren't given here. A pair of members is compared in the methods that have both. The methods disagree on it if two put it in opposite orders, each by more than any stated margin, and it's otherwise too close to tell if one is within that margin. Signs are counted likewise. A percentage is null where the mean size is within the margin. Agreement between methods doesn't show that they're right.", "quantities": [{"quantity": "the least kick that takes it off, in eV", "methods_and_checks": ["Molecular dynamics in r²SCAN in VASP, on few k-points, with each threshold found to within 3%. Where surfaces are compared, each has one site, chosen for its few bonds to the host, and beside a foreign atom if any is. It needn't be the easiest site. A group's atoms all get the same velocity, and the threshold for a recoil of just one of them could be quite different. A sample was searched again in other functionals. Three thresholds in r²SCAN were checked against electron-beam damage. A threshold's largest part is the energy to free an atom, which was checked by 24 elements' cohesive energies, without zero-point or spin–orbit terms. In r²SCAN those are a mean of 0.36 eV (6%) off, and the differences between elements 0.51 eV (25%), of which 94% have the right sign. The three thresholds meet the marks that were set beforehand, and those differences miss theirs, of 20%. Neither check has a surface of this sort, so it's unchecked."], "members": [{"member": "4 in the cell, or 3.4 per nm²: ZnF from atom 78, with 4 bonds to O and Zn", "note": "ZnF(OH) leaves. Its own record lists doubts.", "r²SCAN": 8.47}, {"member": "6 in the cell, or 5.2 per nm²: ZnF from atom 79, with 5 bonds to F, O and Zn", "note": "ZnF₂(OH₂) leaves. Its own record lists doubts.", "r²SCAN": 10.7}]}, {"quantity": "the frozen removal energy, in eV", "methods_and_checks": ["In VASP, on few k-points. The energy to take the kicked atoms far away with every atom frozen, theirs and the slab's, as single points on the r²SCAN structure. The slab and the free atoms are each neutral, and each the lowest that a few starting spins led to. The other methods start from r²SCAN's electronic states, and only rVV10 has long-range dispersion. Nothing relaxes, so it's more than a desorption energy. It can't be measured."], "members": [{"member": "4 in the cell, or 3.4 per nm²: ZnF from atom 78, with 4 bonds to O and Zn", "note": "Its own record lists doubts.", "r²SCAN": 7.8, "r²SCAN+rVV10": 8.08, "PBEsol": 7.52, "RPBE": 5.82, "HSE06": 7.8}, {"member": "6 in the cell, or 5.2 per nm²: ZnF from atom 79, with 5 bonds to F, O and Zn", "note": "Its own record lists doubts.", "r²SCAN": 8.51, "r²SCAN+rVV10": 8.84, "PBEsol": 8.16, "RPBE": 6.22, "HSE06": 8.46}], "agreement": {"margin": 0.1, "all methods": {"on_each_member's_sign": {"agree": 2, "disagree": 0}, "on_each_pair's_order": {"agree": 1, "disagree": 0}}, "r²SCAN+rVV10 against r²SCAN": {"on_each_member's_sign": {"agree": 2, "disagree": 0}, "on_each_pair's_order": {"agree": 1, "disagree": 0}, "mean_difference": 0.305, "mean_absolute_difference_as_percent_of_the_mean_size": 3.7, "mean_absolute_difference_in_changes_between_members_as_percent_of_their_mean_size": 7.0}, "PBEsol against r²SCAN": {"on_each_member's_sign": {"agree": 2, "disagree": 0}, "on_each_pair's_order": {"agree": 1, "disagree": 0}, "mean_difference": -0.315, "mean_absolute_difference_as_percent_of_the_mean_size": 3.9, "mean_absolute_difference_in_changes_between_members_as_percent_of_their_mean_size": 9.9}, "RPBE against r²SCAN": {"on_each_member's_sign": {"agree": 2, "disagree": 0}, "on_each_pair's_order": {"agree": 1, "disagree": 0}, "mean_difference": -2.13, "mean_absolute_difference_as_percent_of_the_mean_size": 26.2, "mean_absolute_difference_in_changes_between_members_as_percent_of_their_mean_size": 43.7}, "HSE06 against r²SCAN": {"on_each_member's_sign": {"agree": 2, "disagree": 0}, "on_each_pair's_order": {"agree": 1, "disagree": 0}, "mean_difference": -0.025, "mean_absolute_difference_as_percent_of_the_mean_size": 0.3, "mean_absolute_difference_in_changes_between_members_as_percent_of_their_mean_size": 7.0}}}]}